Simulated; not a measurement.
{"property": "hyperfine couplings of a paramagnetic defect, as ESR and ENDOR would see them", "host": "wurtzite GaN", "formula": "GaN", "defect": "N on a site of Ga", "symbol": "N_Ga", "charge": 3, "spin_S": "1/2", "method": "Every coupling is calculated by DFT, and not measured, in the plane-wave PAW program VASP 6.6.1 (a patched build), with the tensors as in Szász, Hornos, Marsman and Gali (Phys. Rev. B 88, 075202). Each is under its method's name: the screened hybrid HSE06; DD-PBE0, an unscreened hybrid with a share of 1/ε∞ = 0.184 of exact exchange (with ε∞ from r²SCAN in our DFT code); the meta-GGA r²SCAN; or the GGA PBEsol. With less exact exchange a trapped carrier tends to spread further. The cell has 156 sites, on r²SCAN's lattice from our DFT code, with the Γ point alone, a cutoff of 405 eV and the PAW files Ga_d_GW and N. The starting structure and the spin came from an earlier search over sites, shapes and spins, in r²SCAN and HSE06 in our DFT code. HSE06 relaxed it at that spin, aiming at forces under 0.05 eV/Å. Each method was then made self-consistent at that one structure and spin, from HSE06's orbitals. To show the one k-point's error, which is probably smaller in the hybrids, PBEsol was also run on a 2×2×2 Monkhorst–Pack mesh. The contact term includes VASP's perturbative term for the core's polarisation at N, which VASP finds with a GGA's potential in every method. It leaves out the frozen core's polarisation at Ga. The calculation is scalar-relativistic, with no spin–orbit coupling, and so has no g shift and no orbital term. It has no vibrations either. Nuclear spins, moments and abundances are from EasySpin's table, after Stone (IAEA INDC(NDS)-0658 and 0650).", "lab_check": "For nuclei other than transition-metal guests' own, the method passed its check against 73 measured couplings of 45 centres: HSE06's median error in a coupling's size was 7%, with 65 within 30%. DD-PBE0's was 7%, r²SCAN's 10% and PBEsol's 19%. HSE06's median error in 16 measured quadrupole couplings' sizes was 8%, and 58 of 71 centres had the point group of their source's model. Signs weren't checked, and many of the measured values were read from abstracts or from others' tables. Another 8 measured centres have no finished calculation.", "known_error": "In tests in HSE06 on a few centres, the largest coupling of the atom with the most spin changed by up to 7% in a cell twice as large (5 centres, in SiC, AlN, Si₃N₄ and HfO₂), by up to 3% with a higher cutoff and finer grids (9 centres), and by under 1% when relaxed further (10). In the first two of those tests, weaker couplings changed by up to 11% and 6%. All of those were at the Γ point. For five more centres in smaller cells of InGaZnO₄, In₂O₃ and ZnO, three of them at a mean-value point, the higher cutoff and finer grids changed none by over 4%. In narrower gaps the spin reaches further, and the errors are larger: for Se⁺ in Si, in PBEsol, 512 sites on a mesh changed the nearest Si's coupling by about 20%, and a weaker one by over a factor of two. Each PAW file was tested on a few small radicals or free ions, against all-electron X2C in PySCF in the same functional, with the coupling's operator by our own code. Each isotope below has VASP's error in a for the worst test with s-like spin, and for the worst with pure p or d spin, whose a comes from polarisation alone, where there was such a test. Those errors are percentages of the all-electron HSE06 value, and a positive one lies on the side away from zero. With p or d spin, much of r²SCAN's and PBEsol's difference from HSE06 in a is this error in the core's treatment, so b and the atoms' spins compare the functionals more fairly. The field gradients weren't tested in that way. Quadrupole couplings of B, Zn, Ga, Ge and In may be somewhat off. Searching 47 defects again, with three times the random moves, found a state that was over 0.1 eV lower at 5 of their 154 stable charges (3%), all in oxides.", "definitions": "Couplings are for H = S·A·I, with the state's whole spin S, and include the sign of the isotope's magnetic moment. The isotropic part a is the contact term. The axial part b is half of the dipolar principal value of largest size, so an axial tensor has a + 2b along its axis and a − b across it. At g = 2, 28.0 MHz splits a line by 1 mT. Vzz is the electric field gradient's principal value of largest size, and η is |Vxx − Vyy|/|Vzz|. In the methods other than HSE06, b and Vzz are from the principal values whose axes lie nearest to HSE06's. An atom's spin is the net spin, in electrons, of all the space that is nearer to it than to any other atom, so a vacancy's is shared among its neighbours. The parts by angular momentum are those within its PAW sphere, which misses much of a diffuse orbital and can take in some of a neighbour's. Places are in Å from the defect's middle. They and the axes are in the Cartesian frame of the primitive cell below. A small v is a vacancy.", "structure_in_HSE06": {"in_words": "One N lies 0.67 Å from a 4-fold site of Ga, with 3 N at 1.30 to 1.39 Å. Of the host's other atoms, these have drawn apart: Ga–N from 1.95 to 2.82 Å.", "atoms_as_element_x_y_z_spin": ["N 0.00 0.00 0.00 0.01", "N 0.23 0.13 1.27 0.00", "N 0.39 -1.16 -0.65 0.00", "N -0.81 0.92 -0.65 0.00", "N 2.40 1.39 -0.89 0.86"]}, "spin_on_all_atoms_by_element": {"HSE06": {"Ga": -0.01, "N": 1.01}, "DD-PBE0": {"Ga": -0.01, "N": 1.0}, "r²SCAN": {"Ga": -0.01, "N": 1.01}, "PBEsol": {"Ga": 0.01, "N": 0.99}, "PBEsol on the mesh": {"Ga": 0.01, "N": 0.99}}, "isotopes": {"¹⁴N": {"I": "1", "γ/2π_MHz/T": 3.078, "Q_barn": 0.02044, "natural_abundance_percent": 99.632, "tests_on_radicals": {"with s-like spin": {"all_electron_a_in_HSE06_MHz": 127, "VASP's_error_percent": {"HSE06": 2, "r²SCAN": 13, "PBEsol": 5}}, "with pure p spin": {"all_electron_a_in_HSE06_MHz": 26.2, "VASP's_error_percent": {"HSE06": 6, "r²SCAN": 67, "PBEsol": 22}}, "VASP's_error_in_b_in_HSE06_percent": 3}}, "⁶⁹Ga": {"I": "3/2", "γ/2π_MHz/T": 10.248, "Q_barn": 0.171, "natural_abundance_percent": 60.108, "tests_on_radicals": {"with s-like spin": {"all_electron_a_in_HSE06_MHz": 1783, "VASP's_error_percent": {"HSE06": -1, "r²SCAN": -3, "PBEsol": 0}}, "with pure p spin": {"all_electron_a_in_HSE06_MHz": -310, "VASP's_error_percent": {"HSE06": 22, "r²SCAN": 31, "PBEsol": 5}}, "VASP's_error_in_b_in_HSE06_percent": -2}}}, "about_the_shells": "No symmetry was imposed on the runs. The approximate point group has those of the crystal's operations that keep the nearby atoms within 0.07 Å (0.2 Å in a flexible network, if its bonds match), and the main spins and their couplings within 15%, in HSE06 or on a mesh if one was run. Spins and tensors are averaged over it, since the supercell and its k-point often have less symmetry than the defect. Where they split like nuclei by more than that, the group found is too low. A shell is the nuclei of one element that lie about as far from the defect's middle and whose principal values match within about 5% of the largest, by symmetry or by chance. Its values are their mean, and its place, neighbours and axis are those of one of them. Only the defect's own atoms, those with the most spin and the most strongly coupled are given, and none that lies nearly as close to the defect's image in the next cell. The values are for one frozen structure, whose spin can be gathered on fewer atoms than ESR finds. A real centre that hops or tunnels between like distortions shows their average, and one on another of the host's sites may differ.", "approximate_point_group": "Cs", "shells": [{"nucleus": "¹⁴N", "count": 1, "role": "the defect's own", "place_Å": "0.00 0.00 0.00", "from_the_nearest_atom_with_the_most_spin_Å": 2.92, "neighbours": "3 N at 1.30 to 1.39 Å", "spin_on_each_atom": {"HSE06": 0.011, "DD-PBE0": 0.011, "r²SCAN": 0.012, "PBEsol": 0.013, "PBEsol on the mesh": 0.012}, "spin_in_its_sphere_in_HSE06": {"s": 0.001, "p": 0.004}, "isotropic_a_MHz": {"HSE06": 1.56, "DD-PBE0": 1.55, "r²SCAN": 2.13, "PBEsol": 1.63, "PBEsol on the mesh": 1.36}, "core's_part_of_a_in_HSE06_MHz": -0.32, "axial_b_MHz": {"HSE06": 0.58, "DD-PBE0": 0.59, "r²SCAN": 0.68, "PBEsol": 0.72, "PBEsol on the mesh": 0.61}, "principal_values_in_HSE06_MHz": [2.72, 0.99, 0.99], "axis_of_b_in_HSE06": "0.82 0.48 -0.31", "quadrupole_coupling_eQVzz/h_MHz": {"HSE06": -0.47, "DD-PBE0": -0.6, "r²SCAN": -0.96, "PBEsol": -1.21, "PBEsol on the mesh": -1.17}, "η_in_HSE06": 0.81}, {"nucleus": "⁶⁹Ga", "count": 2, "place_Å": "3.82 0.32 -0.15", "from_the_nearest_atom_with_the_most_spin_Å": 1.92, "neighbours": "4 N at 1.92 to 1.95 Å", "spin_on_each_atom": {"HSE06": -0.004, "DD-PBE0": -0.004, "r²SCAN": -0.006, "PBEsol": -0.001, "PBEsol on the mesh": -0.001}, "spin_in_its_sphere_in_HSE06": {"s": -0.006, "p": -0.011, "d": 0.01}, "isotropic_a_MHz": {"HSE06": -110, "DD-PBE0": -106, "r²SCAN": -115, "PBEsol": -95.0, "PBEsol on the mesh": -95.9}, "axial_b_MHz": {"HSE06": -1.01, "DD-PBE0": -1.23, "r²SCAN": -0.84, "PBEsol": -2.03, "PBEsol on the mesh": -2.1}, "principal_values_in_HSE06_MHz": [-112, -109, -109], "axis_of_b_in_HSE06": "0.00 0.56 0.83", "quadrupole_coupling_eQVzz/h_MHz": {"HSE06": -10.4, "DD-PBE0": -10.3, "r²SCAN": -9.92, "PBEsol": -9.67, "PBEsol on the mesh": -9.75}, "η_in_HSE06": 0.39}, {"nucleus": "¹⁴N", "count": 1, "role": "the one with the most spin in HSE06", "place_Å": "2.40 1.39 -0.89", "neighbours": "3 Ga at 1.92 to 1.95 Å", "spin_on_each_atom": {"HSE06": 0.864, "DD-PBE0": 0.844, "r²SCAN": 0.833, "PBEsol": 0.706, "PBEsol on the mesh": 0.722}, "spin_in_its_sphere_in_HSE06": {"s": 0.022, "p": 0.546}, "isotropic_a_MHz": {"HSE06": 31.9, "DD-PBE0": 29.0, "r²SCAN": 57.5, "PBEsol": 21.0, "PBEsol on the mesh": 21.2}, "core's_part_of_a_in_HSE06_MHz": -39.6, "axial_b_MHz": {"HSE06": 39.0, "DD-PBE0": 38.4, "r²SCAN": 38.2, "PBEsol": 31.7, "PBEsol on the mesh": 32.4}, "principal_values_in_HSE06_MHz": [110, -7.11, -7.0], "axis_of_b_in_HSE06": "0.82 0.47 -0.32", "quadrupole_coupling_eQVzz/h_MHz": {"HSE06": 4.55, "DD-PBE0": 4.42, "r²SCAN": 4.25, "PBEsol": 3.21, "PBEsol on the mesh": 3.35}, "η_in_HSE06": 0.03}, {"nucleus": "⁶⁹Ga", "count": 1, "place_Å": "2.20 1.27 -2.82", "from_the_nearest_atom_with_the_most_spin_Å": 1.95, "neighbours": "4 N at 1.93 to 1.95 Å", "spin_on_each_atom": {"HSE06": -0.002, "DD-PBE0": -0.001, "r²SCAN": -0.004, "PBEsol": 0.001, "PBEsol on the mesh": 0.001}, "spin_in_its_sphere_in_HSE06": {"s": -0.005, "p": -0.01, "d": 0.01}, "isotropic_a_MHz": {"HSE06": -95.0, "DD-PBE0": -92.3, "r²SCAN": -102, "PBEsol": -84.6, "PBEsol on the mesh": -84.9}, "axial_b_MHz": {"HSE06": 3.5, "DD-PBE0": 3.51, "r²SCAN": 3.4, "PBEsol": 3.53, "PBEsol on the mesh": 3.56}, "principal_values_in_HSE06_MHz": [-101, -96.6, -88.0], "axis_of_b_in_HSE06": "0.68 0.39 0.62", "quadrupole_coupling_eQVzz/h_MHz": {"HSE06": 13.5, "DD-PBE0": 13.1, "r²SCAN": 12.3, "PBEsol": 10.2, "PBEsol on the mesh": 10.6}, "η_in_HSE06": 0.49}, {"nucleus": "⁶⁹Ga", "count": 1, "place_Å": "5.36 3.10 -0.15", "from_the_nearest_atom_with_the_most_spin_Å": 3.49, "neighbours": "4 N at 1.94 to 1.96 Å", "spin_on_each_atom": {"HSE06": -0.002, "DD-PBE0": -0.002, "r²SCAN": -0.002, "PBEsol": -0.001, "PBEsol on the mesh": -0.001}, "spin_in_its_sphere_in_HSE06": {"p": -0.001}, "isotropic_a_MHz": {"HSE06": -8.51, "DD-PBE0": -9.04, "r²SCAN": -11.2, "PBEsol": -14.1, "PBEsol on the mesh": -13.7}, "axial_b_MHz": {"HSE06": 0.49, "DD-PBE0": 0.5, "r²SCAN": 0.56, "PBEsol": 0.58, "PBEsol on the mesh": 0.57}, "principal_values_in_HSE06_MHz": [-9.17, -8.83, -7.52], "axis_of_b_in_HSE06": "0.84 0.49 0.23", "quadrupole_coupling_eQVzz/h_MHz": {"HSE06": 4.22, "DD-PBE0": 4.13, "r²SCAN": 4.06, "PBEsol": 3.69, "PBEsol on the mesh": 3.73}, "η_in_HSE06": 0.72}, {"nucleus": "¹⁴N", "count": 2, "place_Å": "5.38 1.26 -0.79", "from_the_nearest_atom_with_the_most_spin_Å": 2.98, "neighbours": "4 Ga at 1.93 to 1.96 Å", "spin_on_each_atom": {"HSE06": 0.041, "DD-PBE0": 0.045, "r²SCAN": 0.048, "PBEsol": 0.061, "PBEsol on the mesh": 0.061}, "spin_in_its_sphere_in_HSE06": {"s": 0.002, "p": 0.03}, "isotropic_a_MHz": {"HSE06": 4.22, "DD-PBE0": 3.89, "r²SCAN": 5.05, "PBEsol": 2.87, "PBEsol on the mesh": 2.83}, "core's_part_of_a_in_HSE06_MHz": -2.26, "axial_b_MHz": {"HSE06": 2.37, "DD-PBE0": 2.54, "r²SCAN": 2.75, "PBEsol": 3.24, "PBEsol on the mesh": 3.26}, "principal_values_in_HSE06_MHz": [8.96, 1.86, 1.85], "axis_of_b_in_HSE06": "0.99 0.09 -0.05", "quadrupole_coupling_eQVzz/h_MHz": {"HSE06": 0.16, "DD-PBE0": 0.19, "r²SCAN": 0.21, "PBEsol": 0.3, "PBEsol on the mesh": 0.3}, "η_in_HSE06": 0.32}, {"nucleus": "⁶⁹Ga", "count": 2, "place_Å": "6.96 0.32 -0.15", "from_the_nearest_atom_with_the_most_spin_Å": 4.73, "neighbours": "4 N at 1.94 to 1.96 Å", "spin_on_each_atom": {"HSE06": 0.003, "DD-PBE0": 0.003, "r²SCAN": 0.003, "PBEsol": 0.004, "PBEsol on the mesh": 0.004}, "spin_in_its_sphere_in_HSE06": {"p": 0.003, "d": 0.001}, "isotropic_a_MHz": {"HSE06": 2.35, "DD-PBE0": 2.06, "r²SCAN": 0.94, "PBEsol": -1.1, "PBEsol on the mesh": -1.74}, "axial_b_MHz": {"HSE06": 2.19, "DD-PBE0": 2.39, "r²SCAN": 2.56, "PBEsol": 2.99, "PBEsol on the mesh": 3.16}, "principal_values_in_HSE06_MHz": [6.73, 0.23, 0.08], "axis_of_b_in_HSE06": "0.78 -0.52 0.35", "quadrupole_coupling_eQVzz/h_MHz": {"HSE06": -4.3, "DD-PBE0": -4.29, "r²SCAN": -4.22, "PBEsol": -3.91, "PBEsol on the mesh": -4.05}, "η_in_HSE06": 0.93}, {"nucleus": "⁶⁹Ga", "count": 1, "caution": "Some of these results are doubtful; see the notes after them.", "place_Å": "0.58 0.34 -5.38", "from_the_nearest_atom_with_the_most_spin_Å": 4.96, "neighbours": "4 N at 1.93 to 1.97 Å", "spin_on_each_atom": {"HSE06": 0.0, "DD-PBE0": 0.0, "r²SCAN": 0.0, "PBEsol": 0.001, "PBEsol on the mesh": 0.001}, "isotropic_a_MHz": {"HSE06": -3.95, "DD-PBE0": -4.25, "r²SCAN": -5.21, "PBEsol": -6.13, "PBEsol on the mesh": -2.1}, "axial_b_MHz": {"HSE06": 0.37, "DD-PBE0": 0.42, "r²SCAN": 0.46, "PBEsol": 0.61, "PBEsol on the mesh": 0.38}, "principal_values_in_HSE06_MHz": [-4.33, -4.31, -3.2], "axis_of_b_in_HSE06": "0.23 0.13 0.96", "quadrupole_coupling_eQVzz/h_MHz": {"HSE06": 12.2, "DD-PBE0": 12.1, "r²SCAN": 11.9, "PBEsol": 11.3, "PBEsol on the mesh": 11.3}, "η_in_HSE06": 0.2, "notes_on_the_results": {"caution": ["Between the one k-point and the mesh, PBEsol differs by over a third in this shell's largest hyperfine coupling, so every method is rough there."]}}], "agreement_between_methods": {"about": "Each is against HSE06. The overlap is 1 − Σ|s − s′|/Σ(|s| + |s′|) over all atoms, and is 1 where their spins are the same. The counts and the mean are over the shells above that have a principal value of 5 MHz or more in HSE06, and the mean is of the changes' sizes, in the principal value whose axis lies nearest to that of HSE06's largest.", "DD-PBE0": {"overlap_of_the_atoms'_spins": 0.98, "shells_with_the_same_sign_of_a": "6 of 6", "same_strongest_shell": true, "mean_change_in_the_largest_principal_value_percent": 3}, "r²SCAN": {"overlap_of_the_atoms'_spins": 0.96, "shells_with_the_same_sign_of_a": "6 of 6", "same_strongest_shell": false, "mean_change_in_the_largest_principal_value_percent": 15}, "PBEsol": {"overlap_of_the_atoms'_spins": 0.84, "shells_with_the_same_sign_of_a": "5 of 6", "same_strongest_shell": true, "mean_change_in_the_largest_principal_value_percent": 23}}, "host_crystal": {"space_group": "P6_3mc", "primitive_cell_Å": ["3.1839 0.0000 0.0000", "-1.5920 2.7574 0.0000", "0.0000 0.0000 5.1846"], "supercell_matrix": [[3, -1, 1], [-2, -3, 2], [1, -2, -2]], "nearest_image_Å": 12.6}, "run_times": ["a rough start in PBEsol or PBEsol+U, an HSE06 relaxation, and the couplings in HSE06 and then in the three other methods, and in PBEsol on a mesh, in VASP (156 atoms): 9,171 s on 32 vCPUs (AMD EPYC)."]}